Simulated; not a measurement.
{"formula": "CsV3O8", "space_group": "P2_1/m", "property": "Seebeck coefficient against doping and temperature", "of": {"carriers": "electrons"}, "method": {"name": "Boltzmann equation at a constant relaxation time, on HSE06's bands with spin–orbit coupling, as our own script fitted them to its levels and r²SCAN's", "program": "The DFT code and BoltzTraP2 26.3.1", "known_error": "In our only tests with gaps over 1 eV in r²SCAN, on three oxides and TiCoSb, whose gaps reach 2.2 eV, it fell short of all 14 measured coefficients, typically by a third."}, "notes": ["BoltzTraP2 interpolated the bands from 129 k-points that symmetry leaves distinct, and misses further points near the edges by about 2 meV.", "Each mass is that of one parabolic band with as many electrons and the same conductivity or Seebeck coefficient.", "While one sign of carrier conducts, the coefficient depends on how the relaxation time changes with energy, and not on its length. The second set of values has scattering in proportion to the density of states, which in doped crystals missed measurements by more, nearly always falling short, and sometimes had the wrong sign.", "The highest power factor is sought among the dopings of 10¹⁷ to 10²¹ per cm³ that give the coefficient the carriers' own sign, and leave the Fermi level within 0.5 eV of the gap.", "Doping only moves the Fermi level in the static crystal's bands, which is crude at 10²¹ per cm³. Phonon drag and polarons are left out, and whether the crystal can be so doped or so heated isn't calculated.", "The remaining notes are on the crystal's structure and ground state.", "In our tests on thirteen oxides of pentavalent V, the gap in r²SCAN was from 13% narrower than the measured one to 30% wider, and more often wider."], "caution": "Some of these results are doubtful; see the notes after them.", "structure": {"cell": {"a": 5.033, "b": 8.519, "c": 8.298, "beta": 96.35}, "sites": [["Cs", "2e", 0.0645, 0.25, 0.4463], ["V", "2e", 0.0816, 0.25, 0.9371], ["V", "4f", 0.4331, 0.5566, 0.1719], ["O", "2e", 0.4288, 0.25, 0.7631], ["O", "2e", 0.8938, 0.25, 0.0784], ["O", "4f", 0.1079, 0.6024, 0.2084], ["O", "4f", 0.3223, 0.0892, 0.9967], ["O", "4f", 0.4454, 0.5562, 0.685]], "relaxed_in": "r²SCAN", "starting_structure": "a calculated one from the Materials Project"}, "values": {"net_doping_per_cm3": [1e+18, 1e+19, 1e+20, 1e+21], "seebeck_coefficient_microvolt_per_K": {"300 K": [-638, -440, -242, -65], "600 K": [-697, -499, -301, -108], "900 K": [-730, -531, -333, -136]}, "seebeck_coefficient_with_scattering_by_density_of_states_microvolt_per_K": {"300 K": [-626, -428, -230, -51], "600 K": [-680, -481, -282, -85], "900 K": [-708, -509, -310, -109]}, "seebeck_coefficient_by_axis_microvolt_per_K": {"best conducting": {"300 K": [-639, -441, -243, -67], "600 K": [-701, -502, -304, -113], "900 K": [-736, -537, -339, -144]}, "second": {"300 K": [-637, -439, -240, -61], "600 K": [-692, -494, -296, -99], "900 K": [-720, -522, -323, -122]}, "third": {"300 K": [-649, -453, -272, -148], "600 K": [-790, -592, -395, -190], "900 K": [-804, -605, -406, -193]}}, "conductivity_over_relaxation_time_1e18_per_ohm_m_s": {"300 K": [0.01, 0.1, 1.0, 8.7], "600 K": [0.009, 0.09, 0.89, 7.8], "900 K": [0.0076, 0.076, 0.75, 6.6]}, "conductivity_over_relaxation_time_by_axis_1e18_per_ohm_m_s": {"best conducting": {"300 K": [0.017, 0.17, 1.7, 15], "600 K": [0.016, 0.16, 1.5, 14], "900 K": [0.014, 0.14, 1.3, 12]}, "second": {"300 K": [0.013, 0.13, 1.3, 11], "600 K": [0.011, 0.11, 1.1, 9.5], "900 K": [0.0093, 0.093, 0.91, 7.7]}, "third": {"300 K": [4.2e-05, 0.00042, 0.0039, 0.067], "600 K": [6.2e-05, 0.00062, 0.0064, 0.091], "900 K": [7.9e-05, 0.00079, 0.008, 0.093]}}, "fermi_level_above_the_conduction_band_bottom_eV": {"300 K": [-0.14, -0.08, -0.02, 0.1], "600 K": [-0.32, -0.2, -0.08, 0.09], "900 K": [-0.52, -0.34, -0.16, 0.06]}, "conductivity_mass_in_electron_masses": {"300 K": [2.8, 2.8, 2.8, 3.2], "600 K": [3.1, 3.1, 3.2, 3.6], "900 K": [3.7, 3.7, 3.7, 4.3]}, "seebeck_mass_in_electron_masses": {"300 K": [3.1, 3.1, 2.9, 2.2], "600 K": [2.4, 2.4, 2.4, 2.0], "900 K": [2.1, 2.1, 2.0, 1.8]}, "highest_power_factor_over_relaxation_time_1e10_W_per_m_K2_s": {"300 K": 6.6, "600 K": 11, "900 K": 13}, "doping_at_that_power_factor_per_cm3": {"300 K": 2e+20, "600 K": 4e+20, "900 K": 5e+20}, "seebeck_coefficient_at_that_power_factor_microvolt_per_K": {"300 K": -173, "600 K": -180, "900 K": -188}, "gap_of_these_bands_eV": 3.45}, "ground_state": {"method": "r²SCAN", "program": "dft", "energy_above_hull_meV_per_atom": 0, "magnetic_order": "none"}, "notes_on_the_results": {"notes": ["The bands are r²SCAN's, corrected by a fit to HSE06's own levels at 49 k-points. Near the edges the fit misses a point that is left out of it by about 8 meV, on average.", "The bands have a gap of 3.45 eV, against a gap of 2.30 eV in r²SCAN with spin–orbit coupling.", "Within 0.3 eV of their bottom, the conduction bands have minima at the zone-boundary point k = (0.5, 0, 0) (one valley). Here k is in the reciprocal axes of the conventional cell. Near the valence band's top the fit misses one of HSE06's own levels by 28 meV. Valleys with a barrier of under 15 meV between them count as one.", "The values without an axis are for grains of all orientations side by side. In so low a symmetry the axes are the conductivity's principal ones, which are found anew at each doping and temperature. It can conduct under 5% as well along the third as it does at best, so the coefficient there is of little use.", "The remaining notes are on the crystal's structure and ground state.", "Learned potentials relaxed some other structures of this formula and put them higher, and DFT didn't calculate them, so one may still be lower."]}, "run_times": {"this_property": ["r²SCAN+SOC single point with band energies, 5 runs (24 atoms, 36 k-points): from 20 s (bands at 21 k-points) to 80 s (bands at 55 k-points) on 16 vCPUs, summing to 4.0 min.", "Gaussian-process model of a hybrid's correction to the bands, 4 runs: 1 to 3 s each on 4 vCPUs (AMD EPYC), summing to 7 s.", "HSE06+SOC single point with band energies, 4 runs (24 atoms, 12 k-points, light settings): from 1.8 min (bands at 9 k-points) to 2.4 min (bands at 12 k-points) on 32 vCPUs (Intel Xeon), summing to 8.4 min.", "BoltzTraP2, band interpolation and Boltzmann transport (24 atoms, 18 bands, 129 irreducible k-points): 4 s on 4 vCPUs (AMD EPYC).", "BoltzTraP2, band interpolation and search for valleys (24 atoms, 18 bands, 129 irreducible k-points): 2 s on 4 vCPUs (AMD EPYC).", "Together these used 5.6 vCPU-hours."]}}